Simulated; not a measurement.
{"formula": "NaI", "space_group": "Fm-3m", "property": "sound speeds, the Debye temperature, and rough estimates of the thermal conductivity", "method": {"name": "Christoffel's equation for sound, starting from the crystal as relaxed in MS2", "program": "VASP 6.6.1", "run_in": "MS2", "by_quantity": ["Debye temperature, longitudinal speed of sound, transverse speed of sound: MS2, from the elastic constants"], "in_general": "The elastic constants, from strained cells in the ground state's own method, give the speeds and the Debye temperature. Cahill's model gives the conductivity of a glass, and Slack's formula a rough one for the crystal, with no scattering calculated and the anharmonicity guessed from Poisson's ratio. In our test on 51 measured crystals, with r²SCAN's elastic constants, Slack's was typically off by a factor of 2.6, either way. The ground state's own program gives the stresses. Our own scripts fit the elastic constants to them, and apply the published formulas."}, "values": {"longitudinal_sound_speed_of_a_polycrystal_in_km/s": 2.81, "shear_sound_speed_of_a_polycrystal_in_km/s": 1.62, "Debye_mean_of_the_sound_speeds_in_km/s": 1.79, "highest_sound_speed_in_any_direction_in_km/s": 2.99, "lowest_sound_speed_in_any_direction_in_km/s": 1.48, "acoustic_impedance_of_a_polycrystal_in_MRayl": 10.5, "Debye_temperature_from_the_elastic_constants_in_K": 166, "least_lattice_thermal_conductivity_at_300_K_by_Cahill's_model_in_W/(m_K)": 0.32, "lattice_thermal_conductivity_at_300_K_by_Slack's_formula_in_W/(m_K)": 3.3}, "structure": {"cell": {"a": 6.44}, "sites": [["Na", "4a", 0, 0, 0], ["I", "4b", 0.5, 0.5, 0.5]], "relaxed_in": "MS2", "starting_structure": "a measured one from the Crystallography Open Database"}, "notes_on_the_results": {"notes": ["Sound, from the elastic constants by VASP's MS2: in a polycrystal 2.81 km/s lengthwise and 1.62 in shear, from a bulk modulus of 16.3 GPa, a shear modulus of 9.8 GPa and a density of 3.73 g/cm³. Its acoustic impedance is 10.5 MRayl.", "The three waves' speeds in km/s are 2.99, 1.48 and 1.48 along a. Over all directions they range from 1.48 to 2.99.", "Debye temperature: 166 K, from a mean speed of 1.79 km/s, which is over the single crystal's directions and weights the slowest waves most.", "Cahill's model gives 0.32 W/(m K) at 300 K for the conductivity that its lattice would have as a glass, which is roughly the least that it could have.", "Slack's formula gives 3.3 W/(m K) at 300 K, for 2 atoms in the primitive cell and a Grüneisen parameter of 1.50, which is only guessed from Poisson's ratio, 0.25. No scattering of phonons was calculated."]}, "run_times": {"this_calculation": ["The learned potential PET-OMat, finite-difference Hessian to precondition DFT's relaxation, 2 runs (2 atoms): 1 s each on 4 vCPUs (AMD EPYC).", "VASP, MS2 relaxation in a fixed cell for the elastic constants, 2 runs (2 atoms, 7×7×7 k-mesh, 1 step): 53 to 57 s each on 4 vCPUs (Intel Xeon).", "Together these used 7.5 vCPU-minutes."]}}